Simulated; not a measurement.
{"film": "amorphous Ga–Zn oxide (Ga:Zn = 1:1)", "defect": "an oxygen vacancy", "method": "Plane-wave PAW DFT in VASP 6.6.1, with the potentials In_d, Ga_d_GW, Zn, O and H, at 450 eV, in a periodic amorphous cell of about 72 metal atoms, made self-consistent at the one k-point (¼, ¼, ¼). Each run begins with a rough one in PBEsol, which in a charged cell gives a BRMIX warning, as it starts from neutral atoms. Every run is a single point at a structure that r²SCAN relaxed in our DFT code, in a cell that a learned potential had quenched. A defect's structure is a minimum from a search about one site. It needn't be the lowest there, nor its charge the stable one. The cell has one defect for about 100 O, and a uniform background cancels any charge. Its O are matched to the perfect film's by the least movement, which also names any vacant site, and a distance from the defect is from the nearest of that site and its H. r²SCAN and LAK are meta-GGAs, and HSE06 is a screened hybrid. A shift is a core electron's binding energy, as XPS sees it, less its element's mean in the perfect cell. An initial-state shift has no hole, and is that of the depth of r²SCAN's 1s level, for the metals too. A shift with the hole comes from the cost in total energy of taking an electron from one atom's O 1s, In 3d, Ga 2p or Zn 2p shell and out of the cell, while the valence electrons relax, without spin, and the atoms and the other core electrons are held. That cost less the 1s level's depth is set against its mean over eight O, or two atoms of that metal, drawn at random from the perfect cell, and the difference is added to the initial-state shift. A defect's cell is aligned with the perfect one on the levels of the half of the atoms that lie furthest from the defect. The atoms described are any hydroxyl's O, the nearest metal to any H on metal and, where electrons are trapped, the nearby metal or pair of metals whose spheres gain most s electrons in r²SCAN. Beside an H, those must also match the metals that hold the electrons in our DFT code. If that leaves no O or no metal, the most changed one is added, which is that within 4 Å whose 1s level the defect moves most, up or down. In, Ga and Zn count as bonded to O within 2.65, 2.35 and 2.5 Å, and to H within 2.45, 2.2 and 2.25, and H to O within 1.3.", "film's_making": "The film is modelled by 8 cubic, periodic and stoichiometric cells of 162 atoms, with no surface and no hydrogen of their own. A learned potential cooled each from a melt, at 10 K/ps from 1,900 to 700 K, at no pressure. r²SCAN relaxed the cells to zero pressure, though a cube keeps a shear stress of about 1 GPa, and aged them: it put a vacancy (neutral, and +2) or a proton at each O, or a hydride beside each metal atom, relaxed, undid that and relaxed again, and kept any form that was over 0.04 eV lower with no O–O or metal–metal bond. A wider search can still find lower ones. A sputtered or ALD film isn't made so, and its structure may differ.", "known_errors": "An initial-state shift can have the wrong sign beside a defect: in our first 450 or so defects, r²SCAN's hole added 0.4 to 1.0 eV at a hydroxyl, and took 0.3 to 1.0 eV from a metal with trapped electrons, 0.2 ± 0.1 from a hydride's metal and 0.1 ± 0.2 from an O beside a vacancy. Beside a charged defect that was alone, with no free carriers, the shifts would be roughly 0.2 eV higher for each positive charge and lower for each negative one, which can be 100% of them, and that isn't added. The few drawn atoms leave the zero of the shifts with a hole unsure by about 0.04 eV, or 8% of a shift of 0.5 eV. In five defects' cells, a cutoff of 600 eV or four k-points moved r²SCAN's shifts by at most 0.01 eV, or 2% of their mean size. Between gases, such shifts were within about 5% of those of PySCF with all electrons, though each metal had only two or three gases. No larger cell was tried, and no second code has repeated a film.", "lab_check": "Against hydroxyls' measured O 1s shifts in eight crystalline hydroxides and oxyhydroxides, r²SCAN's were 14% (0.16 eV) off on average, mostly too small, which passes our bar of 25%. LAK's and HSE06's were 12% off. In amorphous InGaZnO₄, ZnGa₂O₄ and ZnAl₂O₄, seven separations of O 1s from a metal's line, less the same in that metal's own oxide, were 92% (0.23 eV) off in r²SCAN, which misses that bar, though the sources themselves scatter by 0.1 to 0.3 eV. The shifts of metal–metal bonds in GaSe and InSe had the right sign and were 33% too small, but are too few for a test. No shift at a vacancy or a hydride was checked.", "series": "XPS shifts: oxygen vacancies in amorphous Ga–Zn oxide (Ga:Zn = 1:1)", "cell": {"name": "cell 2, site 102", "atoms_with_no_defect": "Ga36 Zn36 O90", "side_Å": 12.53, "film's_density_g/cm³": 5.17}, "charge": "0", "metals_about_the_vacant_site_in_the_perfect_film": "Ga3", "atoms_within_4_Å_of_the_defect_or_described_below,_by_their_numbers_in_this_cell,_xyz_in_Å": "the vacant site: 0.00 0.00 0.00; Ga 23: 0.65 0.93 -0.98; Ga 19: 1.14 -1.26 -0.27; Ga 24: -1.38 0.88 2.10; O 107: -0.68 2.23 -1.32; O 130: 0.94 -2.18 1.29; O 139: 0.63 0.07 -2.72; O 142: -2.50 1.19 0.65; O 101: -0.06 2.16 1.91; O 108: 0.42 -2.45 -1.56; O 109: -0.85 -0.71 2.78; O 126: 2.03 2.17 -0.58; Zn 36: 2.11 1.88 1.37; O 104: 2.23 0.09 2.21; O 133: -1.78 -2.65 0.31; Zn 64: -2.61 1.43 -1.24; O 110: 3.02 -1.13 -0.52; Ga 9: 0.98 -1.19 2.89; Zn 71: -0.64 3.39 0.40; Ga 29: -0.41 -1.55 -3.09; Zn 46: -1.88 -2.26 2.21; Ga 25: -0.74 -3.70 -0.76; O 78: -2.15 -2.20 -2.49", "atoms": [{"line": "O 1s of atom 139", "is": "the most changed O within 4 Å", "neighbours_(and_how_many_O_each_metal_has)": "Ga at 1.82 Å (4 O), Ga at 1.94 Å (3 O), Ga at 1.96 Å (5 O)", "from_the_defect_Å": 2.8, "in_the_perfect_film": "Ga at 1.84 Å (4 O), Ga at 1.85 Å (4 O), Ga at 2.01 Å (5 O)", "moved_from_there_Å": 0.17, "initial-state_shift_in_r²SCAN_eV": 0.11, "of_which_the_change_from_the_perfect_film_eV": -0.55, "shift_with_the_hole_eV": {"r²SCAN": 0.13, "LAK": 0.15, "HSE06": 0.14}}, {"line": "Ga 2p of atom 23", "is": "a metal with a share of the trapped electrons", "neighbours": "O at 1.88, 1.90 and 1.94 Å; nearest metal Ga at 2.36 Å", "from_the_defect_Å": 1.5, "in_the_perfect_film": "O at 1.79, 1.85, 1.85 and 1.85 Å; nearest metal Ga at 2.88 Å", "moved_from_there_Å": 0.36, "s_electrons_gained_in_r²SCAN": 0.11, "initial-state_shift_in_r²SCAN_eV": 0.09, "of_which_the_change_from_the_perfect_film_eV": -0.02, "shift_with_the_hole_eV": {"r²SCAN": -0.27, "LAK": -0.31, "HSE06": -0.31}}, {"line": "Ga 2p of atom 19", "is": "a metal with a share of the trapped electrons", "neighbours": "O at 1.82, 1.90 and 1.90 Å; nearest metal Ga at 2.36 Å", "from_the_defect_Å": 1.72, "in_the_perfect_film": "O at 1.80, 1.84, 1.85 and 1.86 Å; nearest metal Ga at 2.88 Å", "moved_from_there_Å": 0.23, "s_electrons_gained_in_r²SCAN": 0.08, "initial-state_shift_in_r²SCAN_eV": -0.22, "of_which_the_change_from_the_perfect_film_eV": -0.26, "shift_with_the_hole_eV": {"r²SCAN": -0.58, "LAK": -0.64, "HSE06": -0.65}}], "other_atoms_within_4_Å": {"columns": "the atom (and its neighbours), its distance from the defect in Å, its initial-state shift in r²SCAN, and the change in that from the perfect film, in eV", "rows": ["Ga 24 (4 O) 2.66 0.00 -0.18", "O 107 (Ga2Zn2) 2.68 0.52 -0.18", "O 130 (Ga3) 2.71 -0.46 -0.19", "O 142 (Ga2Zn) 2.84 -0.09 -0.36", "O 101 (GaZn3) 2.89 0.43 0.04", "O 108 (Ga3) 2.94 -0.19 -0.31", "O 109 (Ga2Zn) 3.00 0.15 -0.26", "O 126 (GaZn3, was GaZn2) 3.02 -0.10 0.24", "Zn 36 (5 O) 3.14 -0.08 0.18", "O 104 (GaZn3) 3.14 -0.17 -0.06", "O 133 (Ga2Zn) 3.21 -0.54 -0.16", "Zn 64 (4 O) 3.22 0.25 -0.13", "O 110 (Ga2Zn) 3.26 -0.14 -0.46", "Ga 9 (5 O) 3.27 -0.14 -0.23", "Zn 71 (4 O) 3.48 -0.14 -0.09", "Ga 29 (5 O) 3.48 0.02 -0.26", "Zn 46 (4 O) 3.67 -0.10 -0.19", "Ga 25 (4 O) 3.85 -0.57 -0.26", "O 78 (Ga2Zn) 3.96 -0.34 -0.09"]}, "initial-state_shifts_in_r²SCAN_of_the_cell's_89_O": {"mean_change_from_the_perfect_film_of_the_12_within_4_Å_eV": -0.19, "greatest_eV": {"here": 0.93, "at_the_same_sites_in_the_perfect_film": 0.87}, "number_over_+0.8_eV": {"here": 1, "at_the_same_sites_in_the_perfect_film": 2}}, "mean_seconds_for_one_hole_on_16_vCPUs,_with_the_last_two_starting_from_r²SCAN's_orbitals": {"the start in PBEsol": 279, "r²SCAN": 363, "LAK": 371, "HSE06": 2823}, "run_times": ["r²SCAN ground state, with core levels and field gradients, in VASP, 2 runs (161 to 162 atoms): 400 to 671 s each on 16 vCPUs (AMD EPYC, Intel Xeon).", "single points with a core hole in r²SCAN, then LAK, then HSE06, in VASP, 3 runs (161 atoms): 3,639 to 4,031 s each on 16 vCPUs (AMD EPYC).", "LAK ground state, with core levels and field gradients, in VASP (161 atoms): 551 s on 16 vCPUs (Intel Xeon).", "HSE06 ground state, with core levels and field gradients, in VASP (161 atoms): 2,864 s on 16 vCPUs (AMD EPYC)."]}